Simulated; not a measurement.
{"formula": "Fe3Te2Se", "space_group": "Cmm2", "property": "orbital make-up of the electronic states", "method": {"name": "r²SCAN+rVV10, with Löwdin's projections of the states", "program": "our DFT code", "known_error": "In our tests on 61 crystals, our DFT code and VASP agreed within 0.05 eV on a centre and 1 point on a share nine times in ten, but another choice of orbitals often changes a share by 10 to 60% of itself, and typically moves a centre by 0.1 eV, or by 0.3 for an early metal's d and 0.7 for a metal's p."}, "notes": ["Our DFT code projects the states on free atoms' orbitals, made orthogonal by Löwdin's method, and our own script averages over energy, so counts and shares are approximate.", "A shell's centre is the mean energy of the middle 80% of its filled states, over all its element's atoms, and its marks are the means around their 10% and 90% points. Its count includes its share of the bonds, so a formally empty shell has one too.", "Energies are from the valence-band top, and states are counted down to −12 eV, or −17 for Te 5s, Te 5p and Se 4p. A shell may have gaps between its marks, so its centre is a mean and needn't be a level. Weight in a distant band can pull a mark far out, and the centre too.", "The shares of the highest filled and the lowest empty state are means over any states that are degenerate with them. Those within 0.3 eV can differ, since a flatter band nearby can outweigh that state.", "The rest of the states lies in shells that aren't named, such as most elements' outer s, or in no orbital, as between the atoms. Most metals' empty p shells aren't projected on, so their neighbours' counts and shares take in part of that weight.", "These states are calculated without spin–orbit coupling, which would split Se 4p and Te 5p.", "The remaining notes are on the crystal's structure and ground state.", "In square sheets of Fe in tetrahedra, r²SCAN gives moments that are too large, and often a gap. Real crystals with such sheets are mostly metals, with smaller moments or, as in FeSe and LiFeAs, no magnetic order.", "r²SCAN+rVV10 can choose the wrong magnetic order, or give one to a crystal that really has none."], "caution": "The crystal's structure or ground state is in some doubt; see the notes after the results.", "structure": {"cell": {"a": 5.462, "b": 5.805, "c": 17.934}, "sites": [["Fe", "4c", 0.25, 0.25, 0], ["Fe", "4c", 0.25, 0.25, 0.3255], ["Fe", "4c", 0.25, 0.25, 0.651], ["Te", "2a", 0, 0, 0.2318], ["Te", "2a", 0, 0, 0.5575], ["Te", "2a", 0, 0, 0.9062], ["Te", "2b", 0, 0.5, 0.7448], ["Se", "2b", 0, 0.5, 0.0777], ["Se", "2b", 0, 0.5, 0.4032]], "relaxed_in": "r²SCAN+rVV10", "starting_structure": "a calculated one from the Materials Project"}, "values": {"filled_shells": {"Fe 3d": {"electrons_per_atom": 6.6, "centre_eV": -3.25, "lower_mark_eV": -5.0, "upper_mark_eV": -1.0}, "Te 5s": {"electrons_per_atom": 1.9, "centre_eV": -11.86, "lower_mark_eV": -12.4, "upper_mark_eV": -7.7}, "Te 5p": {"electrons_per_atom": 4.5, "centre_eV": -3.41, "lower_mark_eV": -5.5, "upper_mark_eV": -1.3}, "Se 4p": {"electrons_per_atom": 4.7, "centre_eV": -4.07, "lower_mark_eV": -5.8, "upper_mark_eV": -1.6}}, "shares_within_0.3_eV_of_the_valence_band_top_percent": {"Fe 3d": 74, "Te 5p": 11, "Se 4p": 2, "Te 5s": 1, "the rest": 12}, "shares_within_0.3_eV_of_the_conduction_band_bottom_percent": {"Fe 3d": 80, "Te 5p": 7, "Se 4p": 3, "the rest": 9}, "shares_of_the_highest_filled_state_percent": {"Fe 3d": 65, "Te 5p": 23, "Te 5s": 1, "the rest": 11}, "shares_of_the_lowest_empty_state_percent": {"Fe 3d": 85, "Te 5p": 5, "Se 4p": 3, "the rest": 7}}, "ground_state": {"method": "r²SCAN+rVV10", "program": "our DFT code", "energy_above_hull_meV_per_atom": 1, "magnetic_order": "antiferromagnetic"}, "notes_on_the_results": {"notes": ["The remaining notes are on the crystal's structure and ground state.", "The crystal's relaxation began in space group P4mm with 12 atoms in the primitive cell, and didn't keep that symmetry.", "The ground state's band edges weren't searched for again with spin–orbit coupling, so its gap with that may be too wide."]}, "run_times": {"this_property": ["Our DFT code, r²SCAN+rVV10 single point with density of states (24 atoms, 6×6×6 k-mesh, 11×11×11 k-mesh for the density of states, spin-polarised): 20 min on 16 vCPUs (Intel Xeon)."]}}